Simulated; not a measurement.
{"molecule": "Ru(NH2)3", "what": "The cross section and rate for the ionisation of triamidoruthenium by electrons, with its polarisability, in the gas", "formula": "H6N3Ru", "ligands": {"NH2": "amido"}, "about": "Each species is calculated as one molecule in vacuum, in its lowest form found. Molecules are chosen to fill series, and some have never been made.", "series": ["The ions of M(NH2)3, in the gas", "The ions of RuX3, in the gas", "The ions of RuF₃₋ₙ(NH2)ₙ, in the gas", "The ions of RuCl₃₋ₙ(NH2)ₙ, in the gas", "The ions of Ru(NH2)ₙ, in the gas"], "method": {"structure": "The lowest form found of the neutral, a doublet, from starts that the learned potential OrbMol-v2 proposed. It was relaxed in ωB97X-D3(BJ), in PySCF.", "cross_section": "The binary-encounter-Bethe (BEB) model of Kim and Rudd (Phys. Rev. A 50, 3954), a formula with no fitted constant, on the binding and kinetic energies of Hartree–Fock orbitals from PySCF 2.15.1. Those are in def2-TZVP. The level with the largest share (99%) of the orbital that ωB97X-D3(BJ)'s ion lacks is moved to ωB97M-V's vertical ionisation energy, as is any that lies above that, and the others keep Hartree–Fock's energies, which are often too deep. The rates depend strongly on those levels, so they're rougher than the peak. It's the total over all the ions that a collision gives, but leaves out excitation followed by autoionisation. Orbitals of like energies are listed together. Atoms beyond Ne have that basis uncontracted, and SBKJC core potentials, after Huo and Kim (Chem. Phys. Lett. 319, 576). Ionisation from those cores is left out.", "on_G₀W₀'s_levels": "The same sum, on ωB97X-D3(BJ)'s orbitals in that basis, with their binding energies from PySCF's G₀W₀ (density-fitted, by analytic continuation), and with no level moved. Each estimates a band of the photoelectron spectrum, without spin–orbit coupling, though beyond about 20 eV a real band often breaks up into satellites. Levels that DFT puts deeper than 40 eV only keep DFT's energies, and are marked so. A level's make-up is Löwdin's, in the free atoms' orbitals. Each spin has levels of its own, which only roughly stand for the ion's multiplets.", "dipole_and_polarisability": "ωB97M-V without its VV10 term, in PySCF, with all electrons in x2c-TZVPPall and diffuse functions. The polarisability is the electronic part alone, from the dipole in small static fields."}, "checks_against_measurements": ["On 1 measured peak cross section of a transition metal's compound, BEB on Hartree–Fock's levels is off by 0.30 Å² (2.0%), but that is too few to judge. BEB on G₀W₀'s levels is off by 9.7%.", "The rates, and the cross sections away from the peak, aren't checked.", "On 23 measured first photoelectron bands of transition metals' compounds (mostly closed shells), G₀W₀ is off by a mean of 0.25 eV (2.6%) and at most 0.7 eV, which passes the limit of 5% that was set beforehand. Their deeper levels aren't checked.", "On 16 measured polarisabilities (of hydrides, halides, three metallocenes and OsO4), ωB97M-V is off by a mean of 0.31 Å³ (3.6%), which passes the limit of 6% that was set beforehand, as do its trends. It had no case like this one, so this counts as unchecked."], "vertical_ionisation_energy_eV": {"ωB97M-V": 8.01, "PBE0-D3(BJ)": 7.76, "r²SCAN-D4": 7.58, "B2GP-PLYP-D3(BJ)": 7.76, "CCSD(T)": 7.83}, "Hartree–Fock_orbitals_[binding_eV,kinetic_eV,electrons]": [[9.3, 42.3, 1], [9.7, 42.9, 1], [10.1, 53.6, 1], [10.8, 70.5, 2, "moved to the ionisation energy"], [11.0, 38.9, 4], [11.2, 69.7, 2], [14.9, 42.7, 1], [15.1, 48.2, 4], [15.6, 48.7, 1], [17.2, 35.1, 2], [17.6, 36.5, 4], [29.6, 51.1, 6], [58.8, 61.0, 1], [60.1, 59.9, 2], [61.6, 60.0, 3], [88.2, 37.4, 2], [422.5, 601.9, 6]], "BEB_cross_section_Å²": {"10 eV": 0.321, "12 eV": 1.14, "15 eV": 2.69, "20 eV": 5.5, "30 eV": 9.45, "50 eV": 12.8, "70 eV": 13.6, "100 eV": 13.4, "200 eV": 10.9, "500 eV": 6.58, "1000 eV": 4.02}, "its_peak": {"eV": 78, "Å²": 13.7}, "BEB_rate_coefficient_for_Maxwellian_electrons_m³_per_s": {"kT = 2 eV": {"value": 5.8e-16, "with_the_methods'_highest_and_lowest_ionisation_energies": [5.8e-16, 6.6e-16]}, "kT = 3 eV": {"value": 3.8e-15, "with_the_methods'_highest_and_lowest_ionisation_energies": [3.8e-15, 4.2e-15]}, "kT = 5 eV": {"value": 2.1e-14, "with_the_methods'_highest_and_lowest_ionisation_energies": [2.1e-14, 2.2e-14]}, "kT = 10 eV": {"value": 1e-13, "with_the_methods'_highest_and_lowest_ionisation_energies": [1e-13, 1e-13]}}, "on_G₀W₀'s_levels": {"G₀W₀_levels_[binding_eV,kinetic_eV,electrons,make-up]": [[8.0, 68.2, 2, "93% Ru 4d"], [8.2, 53.3, 1, "67% Ru 4d"], [8.4, 68.2, 2, "92% Ru 4d"], [8.6, 44.6, 2, "100% N 2p"], [9.9, 40.6, 4, "91% N 2p"], [13.5, 45.9, 2, "67% N 2p"], [13.5, 50.7, 4, "56% N 2p, 34% Ru 4d"], [16.0, 36.4, 6, "63% N 2p, 30% H 1s"], [25.5, 52.0, 6, "63% N 2s, 29% H 1s"], [51.6, 60.9, 1, "100% Ru 4p", "DFT's"], [53.3, 60.2, 5, "98% Ru 4p", "DFT's"], [76.5, 37.6, 2, "96% Ru 4s", "DFT's"], [391.4, 601.4, 6, "100% N 1s", "DFT's"]], "BEB_cross_section_Å²": {"8 eV": 0.00207, "10 eV": 0.831, "12 eV": 2.26, "15 eV": 4.35, "20 eV": 7.79, "30 eV": 12.2, "50 eV": 15.7, "70 eV": 16.5, "100 eV": 16.0, "200 eV": 12.8, "500 eV": 7.62, "1000 eV": 4.64}, "its_peak": {"eV": 72, "Å²": 16.5}, "BEB_rate_coefficient_for_Maxwellian_electrons_m³_per_s": {"kT = 2 eV": 1.1e-15, "kT = 3 eV": 6.4e-15, "kT = 5 eV": 3.2e-14, "kT = 10 eV": 1.3e-13}, "agreement": "Its first level, at 7.98 eV, is 1% below ωB97M-V's vertical ionisation energy without its spin–orbit shift. Its peak is 20% above that on Hartree–Fock's levels, and its rate at kT = 3 eV is 68% above theirs."}, "in_ωB97M-V": {"dipole_moment_D": 0.02, "mean_polarisability_Å³": 10.5}, "atoms_in_ωB97X-D3(BJ)_Å": "Ru 0.000 0.000 0.000; N 1.324 0.775 -1.064; H 1.621 1.738 -0.994; H 1.832 0.278 -1.782; N 0.458 -0.811 1.617; H 0.483 -0.335 2.508; H 0.712 -1.785 1.708; N -1.780 0.024 -0.560; H -2.204 -0.702 -1.120; H -2.438 0.760 -0.343", "run_times": ["ωB97X-D3(BJ) relaxations of a neutral species, with its vibrations, and its single points in four functionals and with spin–orbit coupling, and its ions at that structure, its Hartree–Fock orbitals and its dipole in small fields, in PySCF (10 atoms): 2,164 s on 4 vCPUs (AMD EPYC).", "ωB97X-D3(BJ) single points of a neutral and its cation, with the neutral's Hartree–Fock orbitals and G0W0 levels, in PySCF (10 atoms): 75 s on 4 vCPUs (Intel Xeon)."]}